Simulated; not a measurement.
{"fragment": "C2H5", "formula": "C2H5", "face": "Ir(100)", "about": "Part of a network of reactions for the thermal atomic layer deposition of Ir on itself. The slab was cut from the crystal at rev-vdW-DF2's lattice (a = 3.859 Å), and is 7.7 Å thick, with its lowest 60% of atoms held. In rev-vdW-DF2 its surface energy is 22% above that of the lowest face that was tried, (111). In rev-vdW-DF2's tests of this slab with Cl, CO and an adatom, a finer k-mesh than the energies' moved an energy of adsorption by up to 0.009 eV (0.5%), a wider cell (where the site was the same) by 0.02 eV (0.9%), and more held layers by 0.06 eV (3.3%), where the percentages are of those energies' mean size. This face is as it was cut. A real clean Ir(100) takes on a denser, nearly hexagonal top layer, which many adsorbates undo, and which wasn't calculated.", "method": "Plane-wave PAW DFT. rev-vdW-DF2 made the structures and vibrations, from starts that learned potentials proposed, and r²SCAN+rVV10, optB88-vdW and RPBE are single points on those structures. optB88-vdW is close kin to rev-vdW-DF2, so their agreement shows little, and RPBE has no dispersion, so it binds large fragments too weakly. A star marks what is adsorbed. Each fragment is alone in its cell on a clean face, where a film that grows is crowded and rough. Energies are electronic, with no zero-point energy unless they say so. The slab is Ir80, with its lowest 48 atoms held, in a cell of 1.19 nm² by 25 Å, with a dipole correction. Its k-mesh is 2×2 shifted for structures and 3×3 shifted for energies, which are extrapolated from a Gaussian smearing of 0.2 eV. Each energy had a search for lower electronic states. rev-vdW-DF2's also tested for a magnet, and the other methods have spin only where it found one. Free molecules and solids were relaxed in rev-vdW-DF2 too, in cells and meshes of their own, and each method has one cutoff for them and the slab. Atoms count as bonded within 1.22 times the sum of their covalent radii plus 0.1 Å, and hollows of different stacking aren't told apart. Wavenumbers are with the slab held still, so by the reduced mass the stretch of a bond to one of its atoms is too low, by up to about half where that atom is much the lighter.", "search": "The learned potential PET-MAD relaxed 40 starts, which were made by docking it at random sites. It then tried 16 changes to the lowest. Another learned potential relaxed 96 more starts. DFT relaxed 3 of the proposed structures.", "known_errors": ["Against 9 binding energies of H, O and small molecules on Ru, Rh and Ir, derived from measurements, the mean absolute error was 0.33 eV (29% of the mean size) in rev-vdW-DF2, 0.49 (43%) in r²SCAN+rVV10, 0.33 (29%) in optB88-vdW and 0.29 (25%) in RPBE. In rev-vdW-DF2, all of them were too strong. RPBE's error is mostly that of NH₃ and two alkanes, which it binds too weakly or not at all. In rev-vdW-DF2, 7 differences between them of over 0.2 eV (0.61 on average) were 25% off, and 100% had the right sign. So rev-vdW-DF2 missed our pass mark (0.2 eV and 25%, with differences under 50% off and 85% right in sign). Trends between faces are barely tested. No measured case had a halogen, a precursor or a large ligand, or was on Mo or a compound.", "A random 75 early fragments were searched again, about three times as hard and from another seed. In rev-vdW-DF2 that found a state over 0.1 eV lower (3% of a mean formation energy) in 6 of them, by at most 0.8 eV. The larger ones among them had had about 50 to 65 starts on PET-MAD, where later ones have 112."], "formation_energy_eV": {"reaction": "2 CH4(g) → C2H5* + 1.5 H2(g)", "rev-vdW-DF2": 0.62, "r²SCAN+rVV10": 0.6, "optB88-vdW": 0.61, "RPBE": 1.41, "range": "0.81 eV, 100% of their mean size (0.02 eV without RPBE)", "signs": "agree"}, "in_rev-vdW-DF2": {"bonded": "C to 1 Ir", "bonds_to_the_slab_Å": {"C1–Ir(s)": [2.12]}, "own_bonds_Å": {"C1–H2": 1.1, "C1–H3": 1.1, "C1–C4": 1.52, "C4–H5": 1.11, "C4–H6": 1.1, "C4–H7": 1.11}, "bader_charge_e": -0.05, "bader_charges_e": {"C1": -0.12, "H2": 0.02, "H3": 0.01, "C4": 0.02, "H5": 0.01, "H6": 0.01, "H7": -0.01}, "work_function_eV": {"clean": 5.81, "with_it": 5.43}, "d_band_centre_of_the_bonded_atoms_when_clean_eV": -2.02, "largest_move_of_a_slab_atom_Å": 0.07, "wavenumbers_cm-1": "54 80 104 216 252 450 631 875 915 994 1118 1188 1335 1378 1395 1407 2811 2913 2923 2972 2989", "poses_and_their_eV_above_it_on_the_structures_mesh": [["C to 1 Ir", 0.0], ["C to 2 Ir; H to 1 Ir", 0.03]], "structure_Å": "C1 0.00 0.00 2.20; H2 0.56 -0.90 2.51; H3 -1.06 -0.15 2.45; C4 0.54 1.25 2.86; H5 0.36 1.21 3.95; H6 1.62 1.38 2.69; H7 0.03 2.17 2.49; Ir(s) 0.07 0.00 0.07"}, "run_times": ["a search for a fragment's poses with the learned potential PET-MAD (87 atoms): 182 s on 16 vCPUs (AMD EPYC).", "relaxations with a learned potential, and not DFT (87 atoms): 8 s on one shared H100.", "rev-vdW-DF2 relaxation of a slab, 4 runs (80 to 87 atoms): 58 to 404 s each on 16 vCPUs (AMD EPYC, Intel Xeon).", "rev-vdW-DF2 single point on a slab, with a search for lower electronic states, 4 runs (80 to 87 atoms): 29 to 641 s each on 16 vCPUs (AMD EPYC).", "r²SCAN+rVV10 single point on a slab, with a search for lower electronic states, 2 runs (80 to 87 atoms): 193 to 206 s each on 16 vCPUs (AMD EPYC).", "optB88-vdW single point on a slab, with a search for lower electronic states, 2 runs (80 to 87 atoms): 49 to 208 s each on 16 vCPUs (AMD EPYC, Intel Xeon).", "RPBE single point on a slab, with a search for lower electronic states, 2 runs (80 to 87 atoms): 56 to 123 s each on 16 vCPUs (AMD EPYC, Intel Xeon).", "rev-vdW-DF2 force constants of an adsorbate by finite differences in the DFT code, 2 runs (87 atoms): 507 to 547 s each on 16 vCPUs (AMD EPYC)."]}